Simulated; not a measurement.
{"formula": "BiGaTeCl4", "space_group": "I-4", "property": "core-level shift in X-ray photoemission", "of": {"line": "Bi 4f", "reference": "bismuth, in space group 166"}, "method": {"name": "r²SCAN without spin–orbit coupling, with a core electron taken out of one atom in a supercell of 28 atoms, and the valence electrons relaxed (ΔSCF). Our own script subtracts the reference crystal's result", "program": "VASP 6.6.1, with our DFT code and pydefect 0.10.1 for a charged supercell's images", "known_error": "Our only tests on halides were five lines of Cl, Br and I, whose shifts lay from 0.3 eV below rough measured ones to 1.7 above them, and in oxides with a gap most shifts were about 1 eV too high."}, "notes": ["The hole leaves the supercell charged. The screening part includes a correction of +0.52 eV for its periodic images, with the electrons' permittivity of 4.1 to 4.2 that our DFT code gives in r²SCAN.", "Counted from the valence band's top, as the known error's measurements of such crystals are too, a shift tells as much of that top as of the atom's charge. Counted from the Fermi level, as most spectra are, the line would lie higher by up to that top's real distance from the conduction band. The top is r²SCAN's, whose error differs between kinds of state, so a small shift between two crystals with unlike tops may be the functional's.", "A positive shift is a higher binding energy than the reference's. The initial-state part is from the level's depth in the ground state, and the screening part is positive where the hole is screened less well than in the reference. Satellites, vibrations and surfaces are left out.", "The level's depth is from the crystal's own cell, and the screening part from two runs of the supercell with the same settings, with the hole and without. There the hole's atom is a species of its own, and the others may have softer PAW files.", "The reference was calculated at its measured structure.", "The remaining notes are on the crystal's structure and ground state.", "Without spin–orbit coupling, the gap in r²SCAN+rVV10 of a compound of Pb, Bi or Po can be far wider than the real one, as it is in PbTe and Bi₂Te₃.", "With spin–orbit coupling a gap in r²SCAN+rVV10 is usually too narrow, so it needn't be nearer the real one than the gap without."], "caution": "Some of these results are doubtful; see the notes after them.", "structure": {"cell": {"a": 12.229, "c": 11.464}, "sites": [["Bi", "8g", 0.0579, 0.165, 0.1243], ["Ga", "8g", 0.0722, 0.3007, 0.4581], ["Te", "8g", 0.0553, 0.1582, 0.8611], ["Cl", "8g", 0.0483, 0.1348, 0.3869], ["Cl", "8g", 0.0805, 0.6307, 0.5168], ["Cl", "8g", 0.1111, 0.6488, 0.1877], ["Cl", "8g", 0.1862, 0.2949, 0.6054]], "relaxed_in": "r²SCAN+rVV10", "starting_structure": "a guess, made by putting other elements into another crystal's structure, and relaxing or resizing it with learned potentials"}, "values": {"binding_energy_from_the_valence_band_top_eV": 157.24, "binding_energy_shift_eV": 0.24, "initial_state_part_eV": -0.47, "screening_part_eV": 0.71, "counted_from": "the valence band's top", "reference_counted_from": "the Fermi level"}, "ground_state": {"method": "r²SCAN+rVV10", "program": "our DFT code", "energy_above_hull_meV_per_atom": 0, "magnetic_order": "none"}, "notes_on_the_results": {"notes": ["In the supercell of the reference, bismuth, the hole raises the Fermi level by 0.3 eV, so these energies may all be too low by up to that much.", "The remaining notes are on the crystal's structure and ground state.", "The ground state's band edges weren't searched for again with spin–orbit coupling, so its gap with that may be too wide."]}, "run_times": {"this_property": ["Our DFT code, r²SCAN DFPT permittivity and Born charges with their ground state (28 atoms, 3×3×3 k-mesh, further k-points of its own for the field's response): 85 s on 16 vCPUs (Intel Xeon).", "pydefect, image-charge correction: 2 s on 4 vCPUs (AMD EPYC).", "Its runs, timed or not, include those on its reference."]}}